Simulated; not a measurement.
{"formula": "Pd4PtBi2", "space_group": "C2/m", "property": "optical response and colour of a metal", "method": {"name": "r²SCAN", "program": "dft", "known_error": "In our tests on 21 metals, its reflectance near 633 nm missed the measured one by 4 percentage points in the median, but by 19 to 28 in copper, TiN and AuAl₂, and in an earlier test by 38 in VN."}, "notes": ["The spectrum is that of independent particles, without local fields or spin–orbit coupling. The free electrons' damping isn't calculated, but taken as 0.1 eV. The transitions between bands are smeared by 0.1 eV, and their lifetimes, which would smooth peaks and dips, are left out.", "A reflectance is a flat surface's at normal incidence, and the colour is that of its mirror reflection in daylight. They and ε are means over polarisations. The film is free-standing and has that mean ε, and the sunlight is AM1.5G. The sphere is far smaller than the wavelength, and a value for a range is a mean over photon energy.", "The lowest plasmon is taken as the first energy at which ε₁ rises through zero with an ε₂ under 2, or under 5 if that zero is sharp."], "values": {"unscreened_plasma_energy_of_free_electrons_eV": 4.29, "least_unscreened_plasma_energy_over_polarisations_eV": 3.65, "polarisation_of_plasmon_and_onset": "in the direction in which the crystal conducts best", "lowest_plasmon_eV": null, "interband_onset_eV": null, "reflectance_percent": {"450 nm": 56, "550 nm": 59, "633 nm": 60, "650 nm": 61}, "permittivity_at_633_nm": {"ε1": -5.6, "ε2": 21}, "interband_ε2": {"0.5 eV": 83, "0.75 eV": 63, "1 eV": 44, "1.25 eV": 31, "1.5 eV": 24, "2 eV": 20, "3 eV": 11, "5 eV": 7.2}, "plasmonic_quality_−ε1/ε2_at_633_nm": 0.26, "colour_CIELAB": {"L*": 81, "a*": -1, "b*": 3, "C*": 3}, "sunlight_absorbed_by_an_opaque_piece_percent": 37, "daylight_through_a_10_nm_film_percent": 23, "width_of_hyperbolic_range_eV": 0.0, "absorption_of_a_small_sphere_in_water_um2_per_um3": {"400 to 700 nm": 18, "700 to 1350 nm": 4.8}, "mean_interband_ε2_from_800_to_2500_nm": 47}, "structure": {"cell": {"a": 9.307, "b": 3.959, "c": 8.006, "beta": 116.46}, "sites": [["Pd", "4i", 0.2422, 0, 0.8683], ["Pd", "4i", 0.2533, 0, 0.3768], ["Pt", "2a", 0, 0, 0], ["Bi", "4i", 0.4975, 0, 0.7371]], "relaxed_in": "r²SCAN", "starting_structure": "a calculated one from the Alexandria database"}, "ground_state": {"method": "r²SCAN", "program": "dft", "energy_above_hull_meV_per_atom": 56, "magnetic_order": "none"}, "notes_on_the_results": {"notes": ["The free electrons' plasma energy is 4.29 eV (5.3 nearly perpendicular to the bc plane, 3.8 along b and 3.6 at 4° from c). The plasmon is given for light polarised in the direction in which the crystal conducts best. That polarisation's ε₁ first rises through zero at 10.90 eV, but with an ε₂ of 2.3 that is too damped to count as a plasmon. With such a loss a zero counts only if its width is under a fifth of its energy, and this one's width is 8.55 eV. That polarisation has no plasmon up to 24 eV.", "Up to 8 eV, the mean ε₂ of the transitions between bands has a local peak of 83 at 0.5 eV. For light polarised in the direction in which the crystal conducts best, the ε₂ of the transitions between bands is already over 1 at 0.3 eV, the lowest energy that is looked at, so no onset is given.", "At 633 nm, depending on the polarisation, the reflectance runs from 58 to 63%, a contrast of 5 points.", "The absorption of a small sphere of it in water has no strong, clear peak between 0.5 and 5 eV, but rises to 65 μm² per μm³ by 5 eV. The sphere's plasmon needs ε₁ near −3.5 and a small ε₂.", "From 4.67 eV to 4.88 eV, ε₁ is negative for one polarisation and positive for another, and that is the widest of several such stretches. But to count as hyperbolic it has to be larger in size than ε₂ in both, and no such range is 0.05 eV wide. Within that stretch it comes nearest at 4.76 eV, where ε is −2.1 + 6.8i nearly perpendicular to the bc plane and 0.10 + 7.4i at 5° from c."]}, "run_times": {"this_property": ["r²SCAN single point with independent-particle optics (7 atoms, 480 k-points, 240-point k-mesh for the optics, 125 bands, k·p interpolation between the k-points): 4.8 min on 4 vCPUs (Intel Xeon)."]}}